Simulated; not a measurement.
{"formula": "HgNpSnCl6", "space_group": "P312", "property": "orbital make-up of the electronic states", "method": {"name": "r²SCAN+rVV10, with Löwdin's projections of the states", "program": "our DFT code", "known_error": "In our tests on 61 crystals, our DFT code and VASP agreed within 0.05 eV on a centre and 1 point on a share nine times in ten, but another choice of orbitals often changes a share by 10 to 60% of itself, and typically moves a centre by 0.1 eV, or by 0.3 for an early metal's d and 0.7 for a metal's p."}, "notes": ["Our DFT code projects the states on free atoms' orbitals, made orthogonal by Löwdin's method, and our own script averages over energy, so counts and shares are approximate.", "A shell's centre is the mean energy of the middle 80% of its filled states, over all its element's atoms, and its marks are the means around their 10% and 90% points. Its count includes its share of the bonds, so a formally empty shell has one too.", "Energies are from the valence-band top, and states are counted down to −12 eV, or −17 for Hg 5d, Np 6d, Sn 5s, Sn 5p and Cl 3p. A shell may have gaps between its marks, so its centre is a mean and needn't be a level. Weight in a distant band can pull a mark far out, and the centre too.", "In reality the 5f states of Np are much changed by spin–orbit coupling and by correlation, which are left out, so their figures are only a rough guide.", "The shares of the highest filled and the lowest empty state are means over any states that are degenerate with them. Those within 0.3 eV can differ, since a flatter band nearby can outweigh that state.", "The d shell of Np is wide enough to take in part of the neighbours' states, so its weight in the filled states can be too high.", "These states are calculated without spin–orbit coupling, which would split Hg 5d and Sn 5p.", "The remaining notes are on the crystal's structure and ground state.", "A partly filled 5f shell has several states in r²SCAN, and a calculation can end in one that is up to 0.1 eV per atom above the lowest, with another gap and another ranking of the magnetic orders.", "The ground state's moments on neptunium are the spins alone, without the orbital moments that spin–orbit coupling brings. The real moments on neptunium, and their order, may be quite different, or they may vanish.", "r²SCAN puts the filled 5f levels of neptunium too high and the empty ones too low, so the real gap may be much wider than r²SCAN's, as it was by 1.5 to 2 eV in our tests of three dioxides.", "r²SCAN+rVV10 can choose the wrong magnetic order, or give one to a crystal that really has none."], "caution": "Some of these results are doubtful; see the notes after them.", "structure": {"cell": {"a": 7.232, "c": 7.238}, "sites": [["Hg", "1a", 0, 0, 0], ["Np", "1d", "1/3", "2/3", 0.5], ["Sn", "1f", "2/3", "1/3", 0.5], ["Cl", "6l", 0.0214, 0.3848, 0.2942]], "relaxed_in": "r²SCAN+rVV10", "starting_structure": "a calculated one from the Alexandria database"}, "values": {"filled_shells": {"Hg 5d": {"electrons_per_atom": 10.0, "centre_eV": -4.08, "lower_mark_eV": -4.3, "upper_mark_eV": -3.8}, "Np 6d": {"electrons_per_atom": 2.1, "centre_eV": null, "lower_mark_eV": null, "upper_mark_eV": -2.8}, "Np 5f": {"electrons_per_atom": 3.9, "centre_eV": -1.67, "lower_mark_eV": -3.3, "upper_mark_eV": -1.0}, "Sn 5s": {"electrons_per_atom": 1.9, "centre_eV": -5.23, "lower_mark_eV": -7.8, "upper_mark_eV": -1.1}, "Sn 5p": {"electrons_per_atom": 1.2, "centre_eV": null, "lower_mark_eV": null, "upper_mark_eV": -3.4}, "Cl 3p": {"electrons_per_atom": 5.3, "centre_eV": -3.44, "lower_mark_eV": -4.6, "upper_mark_eV": -2.5}}, "shares_within_0.3_eV_of_the_valence_band_top_percent": {"Cl 3p": 12, "Np 5f": 5, "Np 6d": 2, "Sn 5s": 1, "Sn 5p": 1, "the rest": 79}, "shares_within_0.3_eV_of_the_conduction_band_bottom_percent": {"Np 5f": 87, "Cl 3p": 11, "the rest": 2}, "shares_of_the_highest_filled_state_percent": {"Cl 3p": 23, "Np 5f": 7, "Sn 5s": 7, "Np 6d": 3, "the rest": 60}, "shares_of_the_lowest_empty_state_percent": {"Np 5f": 86, "Cl 3p": 11, "the rest": 2}, "other_spins_edge_below_the_valence_band_top_eV": 0.17, "other_spins_edge_above_the_conduction_band_bottom_eV": 0.54, "top_and_bottom_have_opposite_spins": false}, "ground_state": {"method": "r²SCAN+rVV10", "program": "our DFT code", "energy_above_hull_meV_per_atom": 173, "magnetic_order": "ferromagnetic", "kind_of_order_is_decided_in_this_method": false}, "notes_on_the_results": {"notes": ["Part of Np 6d lies far down, among the s bands, which pull its lower mark down to −15.7 eV, and can pull its centre too, which comes out at −6.22 eV, so neither is given as a value.", "Part of Sn 5p lies far down, among the s bands, which pull its lower mark down to −15.4 eV, and can pull its centre too, which comes out at −5.69 eV, so neither is given as a value.", "The rest of the states lies in shells that aren't named, such as most elements' outer s, or in no orbital, as between the atoms. At the valence-band top it is so large that the named shells are a poor description. Most metals' empty p shells aren't projected on, so their neighbours' counts and shares take in part of that weight.", "The remaining notes are on the crystal's structure and ground state.", "The crystal's relaxation moved far from the starting structure.", "The crystal's strongest bonds, judged by their lengths, formed layers before its relaxation, and now form a three-dimensional network.", "The magnetic order is undecided, since the lowest states are too close to rank with confidence. The spins lie 7.2 Å or more apart and hardly couple, so they would be paramagnetic at all but the lowest temperatures.", "The gap depends on the order: in r²SCAN+rVV10 and on the same k-points, another state, with opposed spins and no net moment, has a gap that is 0.09 eV wider."]}, "run_times": {"this_property": ["Our DFT code, r²SCAN+rVV10 single point with density of states (9 atoms, 100 k-points, 648-point k-mesh for the density of states, spin-polarised): 59 s on 16 vCPUs (Intel Xeon)."]}}